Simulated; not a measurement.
{"formula": "MgTe", "space_group": "P6_3/mmc", "property": "Bader charges", "method": {"name": "r²SCAN+rVV10, with Bader's analysis of the density", "program": "our DFT code", "known_error": "In our tests on over 100 crystals, our DFT code's and VASP's mean charges of an element differed by 0.01 e in the median, and by about 0.3 e at most, in perchlorates, where our DFT code's match a calculation with all the electrons."}, "notes": ["A Bader charge is not an oxidation state: in a salt it's usually smaller, and in an alloy it also counts how the atoms share the space.", "Our own script averages the atoms' charges, and gives any maximum of the density on a bond between two like atoms of a non-metal or metalloid to those atoms.", "The values leave out spin–orbit coupling.", "The remaining notes are on the crystal's structure and ground state.", "A crystal with this formula and space group has been made, but this one began from another, predicted structure, and needn't have the same arrangement of atoms.", "The gap in r²SCAN+rVV10 is typically 20 to 30% too narrow, by our tests.", "With spin–orbit coupling a gap in r²SCAN+rVV10 is usually too narrow, so it needn't be nearer the real one than the gap without."], "caution": "The crystal's structure or ground state is in some doubt; see the notes after the results.", "structure": {"cell": {"a": 4.192, "c": 13.668}, "sites": [["Mg", "4f", "1/3", "2/3", 0.6247], ["Te", "2a", 0, 0, 0], ["Te", "2c", "1/3", "2/3", 0.25]], "relaxed_in": "r²SCAN+rVV10", "starting_structure": "a calculated one from the Open Quantum Materials Database"}, "values": {"mean_charges_e": {"Mg": 1.65, "Te": -1.65}, "mean_basin_volumes_Å3": {"Mg": 6.7, "Te": 45.3}}, "ground_state": {"method": "r²SCAN+rVV10", "program": "our DFT code", "energy_above_hull_meV_per_atom": 27, "magnetic_order": "none"}, "notes_on_the_results": {"notes": ["The remaining notes are on the crystal's structure and ground state.", "The crystal lies 27 meV per atom above another structure of this formula, a measured one (COD 1538744) in space group P6_3mc."]}, "run_times": {"this_property": ["Our DFT code, r²SCAN+rVV10 single point with Bader charges (8 atoms, 243 k-points): 18 s on 4 vCPUs (Intel Xeon)."]}}